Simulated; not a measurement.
{"material": "LaSi on 3C-SiC(110)", "family": "contacts to silicon carbide", "design": {"semiconductor": "3C-SiC", "face": "(110)", "contact": "LaSi"}, "name": "LaSi on 3C-SiC(110)", "semiconductor": "3C-SiC", "semiconductor_face": "(110)", "contact": "LaSi", "contact_structure": "FeB type", "contact_space_group": "Pnma", "spin": "none, so any magnetic order is left out", "terminating_element": null, "segregated_element": null, "method": "Periodic cells of alternating semiconductor and contact, each with two interfaces and its own orientation of the contact, which takes the strain. The learned potential PET-MAD chose each cell's endings and arrangement. Our DFT code then relaxed all but the semiconductor's middle in r²SCAN (PAW, 480 eV). A barrier joins r²SCAN's Fermi level to the bulk's HSE06 band edges through the electrostatic potential in that middle, with spin–orbit coupling in the valence edge. It and the interface energy are means of the cell's two interfaces. The interface energy is against the bulk semiconductor and the strained contact, whose strain energy is the learned potential's, at the chemical potentials given, which are in the middle of any range that is left free, and against the pure element for any added atoms. That with no reservoir has each cell at the potentials that favour it least, of those that the two crystals allow. A relaxation has settled once its forces are under 0.12 eV/Å and the next step promises under 0.03 eV, or once they are under 0.35 eV/Å and two steps have gained under 0.03 eV.", "check_against_measurements": {"summary": "This method failed its comparison with measurements on such contacts. Against 8 published barriers of cleanly laid or reacted contacts on bare 6H-SiC, it was 0.39 eV off (root mean square), and 0.18 eV too high on average. Seven more, on oxygen-covered 3C-SiC, were 0.71 eV too low. Over all 15, the difference between two contacts was 0.51 eV off, which is worse than the 0.41 eV of predicting none, and had the right sign in only 12 of 23 pairs that differ by 0.2 eV or more. Most compounds, and interface energies, are unchecked. The calculated gaps are 0.11 to 0.14 eV under the measured ones in Hara's thesis (Kyoto University). So these values are this method's, and aren't known to be a real contact's.", "properties": {}}, "notes": ["with one cell, the barrier is that of the arrangement found, and another search could give a different one", "every interface is clean and at 0 K; the search lets the outer 3 to 4 Å of each crystal mix, which for a reactive metal can take up most or all of the contact, as that may be only 11 Å thick", "the search is short and can miss the lowest arrangement, and the barriers have no image lowering or band bending", "the k-mesh is shifted to leave out the zone's centre, so states at a band's very edge aren't sampled; a negative barrier means that the Fermi level lies in the band, and its size is rough", "VASP supplied the band edges' small steps from the k-mesh to the true extrema, and the spin–orbit shift"], "electron_barrier_eV": 0.79, "hole_barrier_eV": 1.43, "hse06_band_gap_eV": 2.22, "interface_energy_J_per_m2": 1.98, "interface_energy_with_no_reservoir_J_per_m2": 2.03, "values_are": "means over the cells", "cells_without_a_result": 0, "barrier_standard_error_eV": 0.27, "barrier_standard_error_is": "from the 0.27 eV by which such a contact's cells usually scatter", "chemical_potentials_against_the_elements_eV": {"Si": -0.36, "C": -0.36, "La": -1.25}, "cells": [{"contact_face": "(010)", "contact_strains_percent": [2.5, 1.4], "area_angstrom2": 53.6, "formula": "C61La16Si78", "electron_barrier_eV": 0.79, "hole_barrier_eV": 1.43, "interface_energy_J_per_m2": 1.98, "rough_electron_barriers_at_the_semiconductors_upper_and_lower_faces_from_the_field_in_its_middle_eV": [0.96, 0.61], "k_mesh": [4, 4, 1], "largest_force_eV_per_angstrom": 0.065, "relaxation_settled": true, "thickest_mixed_layer_angstrom": 0.0, "contact_atoms": 32, "contact_atoms_over_3.6_angstrom_from_the_semiconductors": 22, "structure_from_the_learned_potential": {"lattice_angstrom": [[6.157, 0.0, 0.0], [0.0, 8.707, 0.0], [2.606, 3.736, 40.247]], "species": ["Si", "Si", "La", "La", "Si", "Si", "La", "La", "C", "Si", "Si", "C", "Si", "C", "C", "Si", "C", "Si", "Si", "C", "Si", "Si", "Si", "C", "Si", "C", "C", "C", "Si", "C", "C", "C", "Si", "Si", "Si", "Si", "C", "Si", "C", "Si", "C", "Si", "C", "Si", "C", "Si", "C", "Si", "C", "Si", "C", "Si", "C", "Si", "C", "Si", "C", "Si", "C", "Si", "C", "Si", "C", "Si", "C", "Si", "C", "Si", "C", "Si", "C", "Si", "C", "Si", "C", "Si", "C", "Si", "C", "Si", "C", "Si", "C", "Si", "C", "Si", "C", "Si", "C", "Si", "C", "Si", "C", "Si", "C", "Si", "C", "Si", "C", "Si", "Si", "C", "Si", "C", "C", "Si", "C", "C", "C", "Si", "Si", "C", "C", "Si", "Si", "C", "Si", "C", "Si", "Si", "C", "C", "Si", "Si", "C", "C", "Si", "Si", "C", "Si", "C", "Si", "La", "La", "Si", "La", "La", "Si", "Si", "Si", "Si", "La", "La", "Si", "Si", "La", "La", "Si", "Si", "La", "La", "Si", "Si", "La", "La"], "cartesian_positions_angstrom": [[3.422, 4.232, -14.814], [1.899, 8.576, -14.693], [0.414, 2.903, -14.647], [4.891, 7.286, -14.62], [4.817, 4.695, -12.997], [0.394, 0.452, -12.924], [1.708, 6.059, -12.427], [3.71, 1.766, -12.323], [6.009, 7.846, -11.724], [4.626, 6.618, -11.522], [0.96, 2.491, -11.436], [1.506, 1.141, -10.077], [6.094, 0.049, -10.065], [4.681, 5.44, -10.003], [1.574, 5.408, -9.997], [3.101, 4.382, -9.992], [4.573, 1.089, -9.984], [0.08, 4.322, -9.969], [3.077, 0.011, -9.965], [0.009, 7.628, -8.521], [1.527, 6.508, -8.511], [4.606, 2.158, -8.486], [1.545, 2.18, -8.467], [3.088, 3.262, -8.475], [4.637, 6.537, -8.462], [3.06, 7.593, -8.472], [6.15, 3.243, -8.436], [1.545, 1.084, -6.937], [0.002, -0.003, -6.949], [1.532, 5.447, -6.933], [4.619, 5.449, -6.928], [4.617, 1.082, -6.927], [3.075, 4.364, -6.931], [3.081, -0.005, -6.926], [-0.002, 4.354, -6.918], [4.619, 6.533, -5.386], [3.079, 3.266, -5.394], [4.618, 2.173, -5.39], [3.077, 7.616, -5.388], [1.537, 6.529, -5.392], [6.156, 3.262, -5.384], [1.54, 2.175, -5.391], [6.158, 7.621, -5.398], [0.0, 0.0, -3.848], [4.618, 5.442, -3.848], [0.0, 4.354, -3.848], [4.618, 1.088, -3.848], [3.079, 0.0, -3.848], [1.539, 5.442, -3.848], [3.079, 4.354, -3.848], [1.539, 1.088, -3.848], [1.539, 2.177, -2.309], [0.0, 7.619, -2.309], [1.539, 6.531, -2.309], [0.0, 3.265, -2.309], [4.618, 2.177, -2.309], [3.079, 7.619, -2.309], [4.618, 6.531, -2.309], [3.079, 3.265, -2.309], [3.079, 4.354, -0.77], [1.539, 1.088, -0.77], [3.079, 0.0, -0.77], [1.539, 5.442, -0.77], [6.157, 4.354, -0.77], [4.618, 1.088, -0.77], [6.157, 0.0, -0.77], [4.618, 5.442, -0.77], [4.618, 6.531, 0.77], [3.079, 3.265, 0.77], [4.618, 2.177, 0.77], [3.079, 7.619, 0.77], [1.539, 6.531, 0.77], [0.0, 3.265, 0.77], [1.539, 2.177, 0.77], [0.0, 7.619, 0.77], [0.0, 0.0, 2.309], [4.618, 5.442, 2.309], [0.0, 4.354, 2.309], [4.618, 1.088, 2.309], [3.079, 0.0, 2.309], [1.539, 5.442, 2.309], [3.079, 4.354, 2.309], [1.539, 1.088, 2.309], [1.539, 2.177, 3.848], [0.0, 7.619, 3.848], [1.539, 6.531, 3.848], [0.0, 3.265, 3.848], [4.618, 2.177, 3.848], [3.079, 7.619, 3.848], [4.618, 6.531, 3.848], [3.079, 3.265, 3.848], [3.079, 4.355, 5.385], [1.539, 1.087, 5.384], [3.077, -0.003, 5.396], [1.54, 5.444, 5.397], [-0.001, 4.356, 5.389], [4.619, 1.082, 5.383], [0.002, -0.005, 5.396], [4.617, 5.446, 5.39], [4.619, 2.163, 6.922], [1.538, 2.174, 6.923], [3.081, 3.265, 6.915], [4.617, 6.537, 6.937], [6.154, 3.27, 6.925], [0.005, 7.611, 6.941], [1.541, 6.53, 6.95], [3.075, 7.616, 6.944], [4.623, 1.035, 8.445], [1.532, 1.072, 8.45], [3.086, 4.379, 8.442], [6.151, 4.386, 8.458], [4.615, 5.48, 8.483], [1.543, 5.463, 8.512], [0.014, 8.67, 8.501], [3.063, 8.683, 8.506], [3.094, 3.225, 9.896], [4.637, 2.18, 9.908], [6.143, 3.276, 9.947], [1.527, 2.204, 9.954], [4.612, 6.535, 10.095], [0.015, 7.596, 10.114], [3.062, 7.607, 10.125], [1.537, 6.454, 10.158], [3.186, 4.227, 11.455], [1.537, 1.185, 11.46], [4.657, 1.19, 11.48], [6.04, 4.337, 11.53], [3.078, 0.206, 11.537], [4.572, 5.442, 11.564], [0.042, 0.11, 11.595], [1.558, 5.177, 11.695], [4.578, 2.558, 12.823], [2.949, 6.508, 13.437], [1.494, 2.346, 13.628], [6.087, 7.866, 13.829], [4.426, 1.088, 15.599], [6.034, 5.463, 15.628], [1.365, 8.554, 15.622], [2.957, 4.284, 15.766], [6.096, 7.95, 17.604], [4.397, 3.621, 17.62], [1.365, 2.35, 17.629], [2.993, 6.704, 17.656], [1.306, 8.535, 19.611], [3.028, 4.183, 19.632], [4.44, 1.121, 19.606], [6.062, 5.465, 19.622], [6.071, 7.958, 21.577], [4.409, 3.611, 21.595], [1.358, 2.333, 21.591], [2.977, 6.681, 21.597], [1.311, 8.54, 23.532], [3.032, 4.164, 23.568], [4.405, 1.121, 23.582], [6.076, 5.454, 23.591]]}, "structure_relaxed_in_r2scan": {"lattice_angstrom": [[6.157, 0.0, 0.0], [0.0, 8.707, 0.0], [2.612, 3.714, 40.25]], "species": ["Si", "Si", "La", "La", "Si", "Si", "La", "La", "C", "Si", "Si", "C", "Si", "C", "C", "Si", "C", "Si", "Si", "C", "Si", "Si", "Si", "C", "Si", "C", "C", "C", "Si", "C", "C", "C", "Si", "Si", "Si", "Si", "C", "Si", "C", "Si", "C", "Si", "C", "Si", "C", "Si", "C", "Si", "C", "Si", "C", "Si", "C", "Si", "C", "Si", "C", "Si", "C", "Si", "C", "Si", "C", "Si", "C", "Si", "C", "Si", "C", "Si", "C", "Si", "C", "Si", "C", "Si", "C", "Si", "C", "Si", "C", "Si", "C", "Si", "C", "Si", "C", "Si", "C", "Si", "C", "Si", "C", "Si", "C", "Si", "C", "Si", "C", "Si", "Si", "C", "Si", "C", "C", "Si", "C", "C", "C", "Si", "Si", "C", "C", "Si", "Si", "C", "Si", "C", "Si", "Si", "C", "C", "Si", "Si", "C", "C", "Si", "Si", "C", "Si", "C", "Si", "La", "La", "Si", "La", "La", "Si", "Si", "Si", "Si", "La", "La", "Si", "Si", "La", "La", "Si", "Si", "La", "La", "Si", "Si", "La", "La"], "cartesian_positions_angstrom": [[3.366, 4.258, -14.833], [1.843, 8.594, -14.695], [0.381, 2.916, -14.584], [4.78, 7.302, -14.682], [4.736, 4.752, -13.0], [0.266, 0.478, -12.928], [1.636, 5.981, -12.424], [3.66, 1.836, -12.323], [6.053, 7.824, -11.7], [4.582, 6.682, -11.496], [0.929, 2.488, -11.431], [1.507, 1.141, -10.075], [6.114, 0.037, -10.049], [4.676, 5.458, -10.008], [1.569, 5.411, -9.992], [3.101, 4.38, -10.018], [4.584, 1.08, -9.993], [0.072, 4.332, -9.961], [3.089, 0.014, -9.945], [0.014, 7.627, -8.504], [1.533, 6.508, -8.506], [4.607, 2.157, -8.492], [1.55, 2.184, -8.467], [3.093, 3.26, -8.483], [4.642, 6.534, -8.455], [3.067, 7.595, -8.464], [6.149, 3.245, -8.436], [1.549, 1.086, -6.937], [0.005, -0.001, -6.944], [1.536, 5.444, -6.932], [4.621, 5.444, -6.926], [4.621, 1.084, -6.93], [3.076, 4.359, -6.937], [3.086, -0.003, -6.921], [0.001, 4.35, -6.914], [4.62, 6.532, -5.385], [3.082, 3.266, -5.396], [4.62, 2.172, -5.391], [3.079, 7.616, -5.388], [1.54, 6.527, -5.391], [6.159, 3.262, -5.383], [1.543, 2.176, -5.389], [6.16, 7.62, -5.397], [0.0, 0.0, -3.848], [4.618, 5.442, -3.848], [0.0, 4.354, -3.848], [4.618, 1.088, -3.848], [3.079, 0.0, -3.848], [1.539, 5.442, -3.848], [3.079, 4.354, -3.848], [1.539, 1.088, -3.848], [1.539, 2.177, -2.309], [0.0, 7.619, -2.309], [1.539, 6.531, -2.309], [0.0, 3.265, -2.309], [4.618, 2.177, -2.309], [3.079, 7.619, -2.309], [4.618, 6.531, -2.309], [3.079, 3.265, -2.309], [3.079, 4.354, -0.77], [1.539, 1.088, -0.77], [3.079, 0.0, -0.77], [1.539, 5.442, -0.77], [6.157, 4.354, -0.77], [4.618, 1.088, -0.77], [6.157, 0.0, -0.77], [4.618, 5.442, -0.77], [4.618, 6.531, 0.77], [3.079, 3.265, 0.77], [4.618, 2.177, 0.77], [3.079, 7.619, 0.77], [1.539, 6.531, 0.77], [0.0, 3.265, 0.77], [1.539, 2.177, 0.77], [0.0, 7.619, 0.77], [0.0, 0.0, 2.309], [4.618, 5.442, 2.309], [0.0, 4.354, 2.309], [4.618, 1.088, 2.309], [3.079, 0.0, 2.309], [1.539, 5.442, 2.309], [3.079, 4.354, 2.309], [1.539, 1.088, 2.309], [1.539, 2.177, 3.848], [0.0, 7.619, 3.848], [1.539, 6.531, 3.848], [0.0, 3.265, 3.848], [4.618, 2.177, 3.848], [3.079, 7.619, 3.848], [4.618, 6.531, 3.848], [3.079, 3.265, 3.848], [3.082, 4.356, 5.384], [1.54, 1.089, 5.383], [3.078, -0.001, 5.396], [1.542, 5.444, 5.397], [0.0, 4.356, 5.388], [4.621, 1.084, 5.38], [0.004, -0.003, 5.395], [4.619, 5.448, 5.39], [4.623, 2.166, 6.918], [1.541, 2.176, 6.921], [3.085, 3.267, 6.914], [4.621, 6.538, 6.939], [6.158, 3.272, 6.924], [0.009, 7.613, 6.939], [1.545, 6.533, 6.95], [3.079, 7.619, 6.943], [4.628, 1.04, 8.44], [1.537, 1.078, 8.451], [3.093, 4.38, 8.439], [6.158, 4.389, 8.456], [4.622, 5.483, 8.483], [1.551, 5.464, 8.508], [0.02, 8.675, 8.496], [3.066, 8.689, 8.503], [3.103, 3.228, 9.891], [4.652, 2.185, 9.9], [6.153, 3.287, 9.946], [1.536, 2.213, 9.952], [4.615, 6.542, 10.094], [0.021, 7.601, 10.112], [3.072, 7.619, 10.117], [1.547, 6.463, 10.148], [3.197, 4.218, 11.447], [1.564, 1.19, 11.47], [4.684, 1.217, 11.478], [6.044, 4.342, 11.529], [3.116, 0.204, 11.587], [4.577, 5.456, 11.578], [0.05, 0.124, 11.577], [1.567, 5.185, 11.7], [4.595, 2.613, 12.808], [2.962, 6.486, 13.426], [1.434, 2.298, 13.6], [6.048, 7.921, 13.833], [4.336, 1.055, 15.565], [6.041, 5.449, 15.535], [1.341, 8.505, 15.664], [2.936, 4.228, 15.783], [6.069, 7.944, 17.616], [4.399, 3.621, 17.619], [1.296, 2.344, 17.651], [3.002, 6.671, 17.681], [1.32, 8.528, 19.614], [2.971, 4.181, 19.668], [4.39, 1.125, 19.617], [6.056, 5.453, 19.619], [6.024, 7.955, 21.565], [4.418, 3.614, 21.607], [1.332, 2.327, 21.608], [2.996, 6.683, 21.598], [1.3, 8.525, 23.529], [3.016, 4.164, 23.574], [4.359, 1.106, 23.556], [6.084, 5.455, 23.581]]}}], "notes_on_the_results": {"notes": ["the search could add or remove atoms at the chemical potentials given, as if from a reservoir, and the interface energy includes what that gained; had the two crystals been their only source, with pure elements left over, the same cells would give 2.03 J/m², or less if those elements reacted in turn"]}, "run_times": ["structure search with the learned potential PET-MAD (155 atoms): 894 s on 16 vCPUs (AMD EPYC).", "r²SCAN relaxation in our DFT code (155 atoms): 167 s on 16 vCPUs (Intel Xeon).", "r²SCAN single point in our DFT code (155 atoms): 439 s on 16 vCPUs (Intel Xeon)."]}